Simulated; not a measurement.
{"formula": "LaSn3", "space_group": "Pm-3m", "property": "vacancy", "of": {"defect": "Sn vacancy", "charge": 0}, "method": {"name": "r²SCAN supercell, relaxed in a fixed cell", "program": "dft", "known_error": "In 25 pure metals the vacancy's energy was 0.3 eV from the measured one on average and up to 1.1 eV off; no alloy or metallic compound was checked, and of magnetic compounds only two oxides, whose O vacancies were 0.3 and 0.9 eV too high."}, "notes": ["It is in a supercell of 48 atoms that repeats every 11.8 Å.", "Its cell was run without spin, so no moment was looked for.", "The values leave out spin–orbit coupling.", "The remaining notes are on the crystal's structure and ground state.", "r²SCAN puts grey tin, the reference for Sn, about 0.1 eV per atom too far below white tin, the metal (against the real difference in Mehl et al., arXiv:2010.07168). So a metal's formation energy can be about 0.1 eV too high for each Sn atom, as our fit to measured intermetallics also finds, with a wide scatter. That changes its energy above the hull only where elemental Sn is a competing phase."], "caution": "Some of these results are doubtful; see the notes after them.", "structure": {"cell": {"a": 4.801}, "sites": [["La", "1a", 0, 0, 0], ["Sn", "3c", 0, 0.5, 0.5]], "relaxed_in": "r²SCAN", "starting_structure": "a measured one from the Crystallography Open Database"}, "values": {"formation_energy_with_its_atom_put_in_its_element_eV": 0.48, "the_same_with_no_atom_moved_eV": 0.6, "element_as": "grey Sn (space group Fd-3m)", "change_of_net_moment_muB": null}, "ground_state": {"method": "r²SCAN", "program": "dft", "energy_above_hull_meV_per_atom": 3, "magnetic_order": "none"}, "notes_on_the_results": {"notes": ["Relaxing moves the nearest atoms: 4 La by 0.02 Å outwards; 8 Sn by 0.09 Å inwards.", "A learned potential (PET-OMat) gave DFT its first guess, and found no other low minimum by pushing the atoms around this vacancy.", "The crystal lies above a mixture that has elemental Sn, so Sn's chemical potential in it may be above the element's, which would raise the energy by as much."]}, "run_times": {"this_property": ["The learned potential PET-OMat, relaxations of a supercell with a vacancy (47 atoms, 1 defect position): 30 s on 16 vCPUs (AMD EPYC).", "r²SCAN relaxation in a fixed cell, 2 runs (18 k-points, 4 steps): 48 s (48 atoms) and 53 s (47 atoms) on 16 vCPUs (AMD EPYC).", "r²SCAN single point, 2 runs (4 atoms): 7 s (216 k-points) and 19 s (1,500 k-points) on 4 vCPUs (AMD EPYC).", "r²SCAN single point, 2 runs (47 atoms): 32 s (18 k-points) and 3.4 min (5×5×5 k-mesh) on 16 vCPUs (AMD EPYC).", "Together these used 99 vCPU-minutes.", "Its runs, timed or not, include those on the perfect crystal, but not any shared ones behind its element's energy."]}}